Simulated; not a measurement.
{"formula": "AgPdAs2O7", "space_group": "C2", "property": "phonon spectrum", "method": {"name": "harmonic phonons by finite displacements in r²SCAN", "program": "Our DFT code for the forces and phonopy 4.13 for the interpolation, with our own scripts for the force constants and sums", "known_error": "In our tests of r²SCAN, 11 of 136 crystals with a measured structure had an imaginary mode, and in 7 crystals whose lowest mode was at 20i to 73i cm⁻¹, VASP's lay within 9 cm⁻¹ of it."}, "notes": ["The force constants are from frozen waves at 6 distinct wavevectors, on a superlattice that is at least 9 Å across.", "The LO–TO splitting is from Born charges and ε∞ found by perturbation theory in our DFT code with PBEsol+U, on the crystal as relaxed in PBEsol+U, with a U of 3.5 eV on Pd, so the longitudinal modes and the highest frequency are less sure than the rest.", "The optical frequencies at Γ are without the shift of the longitudinal modes.", "The zone's boundary is listed only where a wave doubles the cell.", "The dispersion's lines are in the reciprocal axes of the conventional cell, and run from Γ up to the wave that doubles the primitive cell. A point with * is interpolated, which is least sure for the lowest branches, and can make a real mode imaginary. At ζ = 0 the longitudinal modes have their shift for that direction. On a superlattice under 10 Å across, a low mode with * can be off by half or more, as one was in our test of HfVGe.", "A negative frequency is an imaginary one.", "Wavevectors q are in the reciprocal axes of the conventional cell. After ≡ comes the shortest equivalent one.", "The remaining notes are on the crystal's structure and ground state.", "r²SCAN can choose the wrong magnetic order, or give one to a crystal that really has none."], "caution": "Some of these results are doubtful; see the notes after them.", "structure": {"cell": {"a": 6.909, "b": 8.795, "c": 4.739, "beta": 98.82}, "sites": [["Ag", "2a", 0, 0, 0], ["Pd", "2a", 0, 0.6092, 0], ["As", "4c", 0.222, 0.272, 0.417], ["O", "2b", 0, 0.1992, 0.5], ["O", "4c", 0.1263, 0.7872, 0.2697], ["O", "4c", 0.1935, 0.4344, 0.2375], ["O", "4c", 0.2256, 0.6163, 0.7777]], "relaxed_in": "r²SCAN", "starting_structure": "a calculated one from the Open Quantum Materials Database"}, "values": {"has_imaginary_modes": true, "most_imaginary_frequency_cm-1": -24, "most_imaginary_at": "q = (1, 0, 0) ≡ (0, 1, 0)", "highest_frequency_cm-1": 862, "optical_frequencies_at_gamma_cm-1": [61, 95, 105, 120, 138, 154, 164, 194, 201, 212, 255, 263, 271, 286, 300, 312, 313, 373, 396, 419, 445, 518, 532, 669, 727, 763, 792, 819, 834, 838], "highest_longitudinal_frequency_at_gamma_cm-1": 862, "frequencies_at_zone_boundary_cm-1": {"q = (1, 0, 0) ≡ (0, 1, 0)": [-24, 58, 74, 93, 101, 111, 121, 124, 147, 150, 169, 193, 198, 230, 251, 275, 278, 292, 302, 325, 380, 406, 421, 458, 509, 544, 669, 721, 771, 788, 807, 840, 860], "q = (1, 0, 1/2) ≡ (0, 1, 1/2)": [39, 53, 78, 94, 102, 116, 126, 135, 146, 172, 182, 205, 218, 228, 234, 264, 278, 286, 317, 351, 375, 415, 429, 443, 505, 546, 709, 728, 756, 783, 835, 837, 843], "q = (1/2, 1/2, 0)": [49, 61, 78, 91, 99, 107, 127, 140, 150, 157, 177, 181, 210, 241, 256, 265, 285, 302, 316, 332, 363, 395, 438, 442, 504, 543, 702, 723, 768, 784, 817, 839, 857], "q = (0, 0, 1/2)": [54, 64, 91, 106, 109, 115, 116, 135, 143, 163, 174, 176, 201, 206, 229, 255, 277, 281, 325, 350, 373, 410, 440, 448, 500, 538, 717, 730, 738, 796, 822, 837, 858], "q = (1/2, 1/2, 1/2)": [54, 66, 84, 85, 98, 117, 127, 135, 157, 169, 187, 197, 200, 206, 232, 250, 287, 311, 338, 346, 357, 412, 420, 451, 516, 532, 669, 730, 763, 797, 825, 838, 847]}, "dispersion_cm-1": {"(ζ, 0, 0)": {"ζ = 0": [0, 0, 0, 62, 95, 108, 120, 138, 154, 164, 195, 201, 214, 255, 267, 271, 290, 300, 313, 313, 373, 396, 419, 445, 522, 532, 702, 737, 763, 792, 823, 838, 849], "ζ = 1/2*": [44, 56, 73, 88, 102, 111, 133, 135, 149, 153, 165, 204, 207, 238, 254, 266, 288, 297, 317, 335, 364, 394, 437, 441, 504, 545, 701, 727, 764, 784, 818, 841, 857], "ζ = 1": [-24, 58, 74, 93, 101, 111, 121, 124, 147, 150, 169, 193, 198, 230, 251, 275, 278, 292, 302, 325, 380, 406, 421, 458, 509, 544, 669, 721, 771, 788, 807, 840, 860]}, "(0, ζ, 0)": {"ζ = 0": [0, 0, 0, 61, 102, 105, 120, 142, 154, 166, 194, 202, 212, 257, 263, 271, 285, 300, 312, 313, 373, 396, 420, 458, 518, 533, 669, 727, 769, 800, 819, 834, 862], "ζ = 1/2*": [-14, 45, 65, 72, 100, 113, 117, 139, 143, 165, 181, 196, 207, 249, 250, 273, 282, 297, 303, 319, 376, 401, 421, 459, 514, 538, 669, 725, 771, 794, 811, 838, 861], "ζ = 1": [-24, 58, 74, 93, 101, 111, 121, 124, 147, 150, 169, 193, 198, 230, 251, 275, 278, 292, 302, 325, 380, 406, 421, 458, 509, 544, 669, 721, 771, 788, 807, 840, 860]}, "(0, 0, ζ)": {"ζ = 0": [0, 0, 0, 64, 95, 106, 120, 138, 156, 164, 194, 201, 235, 255, 267, 271, 286, 300, 313, 321, 373, 398, 419, 445, 519, 532, 683, 757, 763, 792, 834, 838, 848], "ζ = 1/24*": [-7, 11, 16, 64, 95, 106, 120, 138, 156, 165, 193, 201, 234, 254, 265, 272, 286, 299, 313, 322, 373, 398, 419, 445, 518, 532, 683, 757, 763, 792, 834, 838, 849], "ζ = 1/4*": [28, 53, 66, 87, 102, 111, 122, 140, 146, 164, 177, 196, 214, 229, 245, 274, 278, 286, 317, 337, 375, 403, 431, 447, 508, 537, 694, 746, 755, 792, 828, 837, 854], "ζ = 1/2": [54, 64, 91, 106, 109, 115, 116, 135, 143, 163, 174, 176, 201, 206, 229, 255, 277, 281, 325, 350, 373, 410, 440, 448, 500, 538, 717, 730, 738, 796, 822, 837, 858]}}, "density_of_states": {"bin_width_cm-1": 50, "percent_of_modes": [3, 11, 13, 10, 9, 8, 7, 4, 7, 1, 6, 0, 0, 2, 4, 6, 7, 2], "percent_imaginary": 0.1}, "mean_frequency_cm-1": null, "zero_point_energy_meV_per_atom": null, "vibrational_entropy_J_per_K_mol_atoms": null, "isochoric_heat_capacity_J_per_K_mol_atoms": null}, "ground_state": {"method": "r²SCAN", "program": "our DFT code", "energy_above_hull_meV_per_atom": 60, "magnetic_order": "antiferromagnetic"}, "notes_on_the_results": {"notes": ["There are imaginary modes at 1 of the 6 wavevectors that were calculated. The lowest calculated mode is 24i cm⁻¹ at the zone-boundary point q = (1, 0, 0) ≡ (0, 1, 0). It has 52% of its kinetic energy on As and 38% on O. So the crystal would probably distort at 0 K, unless zero-point motion prevents it. Heat can make such a structure stable, which harmonic phonons can't show.", "The sums over the modes don't count as values, since they need every mode to be real. With every imaginary mode taken as a real one of the same size, the sums over the zone give a mean frequency of 357 cm⁻¹, a zero-point energy of 66.4 meV per atom, and at 298 K an entropy of 22.6 and a heat capacity of 19.0 J/(K·mol of atoms). The lowest gap in the spectrum runs from 381 to 393 cm⁻¹.", "The forces are those of its calculated antiferromagnetic order at 0 K.", "The remaining notes are on the crystal's structure and ground state.", "Without a U, the gap in r²SCAN of a compound with moments on an open d shell can be several times too narrow."]}, "run_times": {"this_property": ["Our DFT code, r²SCAN single point, 155 runs (spin-polarised): from 43 s (22 atoms, 192 k-points) to 5.5 min (44 atoms, 96 k-points) on 16 vCPUs, summing to 4.5 h.", "Our DFT code, PBEsol+U single point, 12 runs (22 atoms, spin-polarised): from 11 s (18 k-points, light settings) to 48 s (45 k-points) on 4 vCPUs (AMD EPYC), summing to 4.5 min.", "Our DFT code, PBEsol+U single point, 2 runs (22 atoms, spin-polarised): 13 s (147 k-points) and 20 s (144 k-points) on 16 vCPUs (AMD EPYC).", "Our DFT code, PBEsol+U search for the lowest filling of the orbitals, 2 runs (22 atoms, 12 k-points, spin-polarised, light settings): 8 to 20 s each on 4 vCPUs (AMD EPYC).", "Our DFT code, PBEsol+U relaxation (22 atoms, 72 k-points, spin-polarised, 7 steps): 36 s on 16 vCPUs (AMD EPYC).", "Our DFT code, PBEsol+U single point with band energies, 2 runs (22 atoms, 147 k-points, spin-polarised): 25 s (bands at 27 k-points) and 55 s (bands at 145 k-points) on 16 vCPUs (AMD EPYC).", "Our DFT code, PBEsol+U DFPT permittivity and Born charges with their ground state (22 atoms, 147 k-points, further k-points of its own for the field's response, spin-polarised): 2.8 min on 16 vCPUs (AMD EPYC).", "phonopy, phonon spectrum and thermal properties from given force constants (11 atoms): 8 s on 4 vCPUs (Intel Xeon).", "phonopy, phonon density of states from given force constants (11 atoms): 4 s on 4 vCPUs (Intel Xeon).", "phonopy, phonon dispersion from given force constants (11 atoms): 1 s on 4 vCPUs (Intel Xeon).", "Together these used 74 vCPU-hours."]}}